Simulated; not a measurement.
{"formula": "ScNiSi", "space_group": "Pnma", "property": "electron–phonon coupling and superconductivity", "method": {"name": "Harmonic phonons and their coupling to the electrons by linear response in r²SCAN, without spin–orbit coupling, and then the isotropic Eliashberg equations, with an assumed μ* of 0.13, the conventional value (arXiv:cond-mat/9604124), which we take at the phonons' root mean square energy", "program": "dft", "known_error": "In our tests on 39 superconductors it gave 0.3 to 5.5 times the measured transition temperature, and typically 1.3 times, on 20 its λ was typically 1.5 times the value inferred from experiment, and a few metals that hardly superconduct, or don't, got transitions of up to 12 K."}, "notes": ["The mesh of phonons stands for a supercell 12 Å wide. The electrons' smearing of 0.4 eV, with which the phonons were calculated, can hide a weak charge-density wave. For the sums over the Fermi surface, the phonons and their coupling were interpolated onto a much denser mesh.", "In our test, V and two compounds of Ni got three to five times their measured transitions, and other crystals that are rich in V, Cr or Ni may too.", "A transition temperature of zero means that none was found down to 0.1 K.", "Our own script gets the gap at 0 K, which is Δ and not 2Δ, from the isotropic transition by Mitrović's fit, the coherence length from that gap, and the penetration depth from λ and the plasma energy, as means over directions for a crystal without defects."], "caution": "Some of these results are doubtful; see the notes after them.", "structure": {"cell": {"a": 6.413, "b": 3.987, "c": 6.909}, "sites": [["Sc", "4c", 0.0075, 0.25, 0.203], ["Ni", "4c", 0.3172, 0.25, 0.9211], ["Si", "4c", 0.1989, 0.25, 0.5936]], "relaxed_in": "r²SCAN", "starting_structure": "a calculated one from the Materials Project"}, "values": {"electron_phonon_coupling_lambda": 0.36, "lambda_by_the_element_that_moves": {"Sc": 0.11, "Ni": 0.18, "Si": 0.07}, "three_lowest_branches_share_of_lambda_percent": 25, "most_strongly_coupled_share_of_the_zone_that_gives_half_of_lambda_percent": 43, "superconducting_temperature_K": 0.14, "superconducting_temperature_at_other_mu_star_K": {"0.10": 0.44, "0.16": 0}, "superconducting_temperature_anisotropic_K": 0.16, "superconducting_temperature_by_mcmillans_formula_K": 0.16, "superconducting_temperature_by_allen_and_dynes_formula_K": 0.17, "superconducting_gap_meV": 0.022, "london_penetration_depth_nm": 68, "coherence_length_nm": 2700, "sommerfeld_coefficient_with_phonon_enhancement_mJ_per_K2_per_mol_of_formula_units": 4.2, "states_of_both_spins_at_fermi_level_per_eV_per_atom": 0.43, "plasma_energy_eV": 3.4, "root_mean_square_fermi_speed_1e6_m_per_s": 0.39, "coupling_weighted_logarithmic_mean_phonon_energy_meV": 20, "coupling_weighted_root_mean_square_phonon_energy_meV": 24, "lambda_times_mean_square_phonon_energy_meV2": 200, "phonon_energy_below_which_half_of_lambda_lies_meV": 20, "highest_phonon_energy_meV": 49}, "ground_state": {"method": "r²SCAN", "program": "dft", "energy_above_hull_meV_per_atom": 0, "magnetic_order": "none"}, "notes_on_the_results": {"notes": ["The anisotropic transition temperature is from equations that let the gap vary over the Fermi surface, and follow the density of states away from the Fermi level. At a quarter of that temperature, the middle 90% of the states at the Fermi level have gaps of 0.017 to 0.029 meV, a spread of 52% of their mean. With a transition under 1 K, that spread is unsure, and isn't among the values.", "With an eighth of the points on the mesh for the Fermi surface, λ comes out within 1%, and the transition within 0.1 K. The full mesh's density of states is within 3% of the converged one. The phonons' own mesh wasn't refined. At q = (0, 0, 0.5), q = (0, 0.5, 0), q = (0, 0.5, 0.5), q = (0.5, 0, 0.5), q = (0.5, 0.5, 0) and q = (0.5, 0.5, 0.5) in the reciprocal axes of the cell that is given, where a distortion would double the primitive cell, the phonons are merely interpolated, so an instability there could be missed."]}, "run_times": {"this_property": ["r²SCAN single point (12 atoms, 54 k-points): 8 s on 4 vCPUs (AMD EPYC).", "r²SCAN single point (12 atoms, 540 k-points): 10 s on 16 vCPUs (AMD EPYC).", "r²SCAN relaxation (12 atoms, 224 k-points, 2 steps): 9 s on 16 vCPUs (AMD EPYC).", "r²SCAN DFPT electron–phonon coupling with its ground state, Boltzmann resistivity and Eliashberg equations (12 atoms, 324 k-points, 12-point q-mesh, 6,144-point fine k- and q-mesh): 26 min on 60 vCPUs (Intel Xeon).", "Together these used 26 vCPU-hours."]}}